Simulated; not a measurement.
{"series": "Loss of Me from SnMeₙ(OH)₄₋ₙ as a radical, in the gas", "what_changes": "the number of Me ligands, n", "about": "These values are gathered from the members' own records, and the series may have further members that aren't given here. A pair of members is compared in the methods that have both. The methods disagree on it if two put it in opposite orders, each by more than any stated margin, and it's otherwise too close to tell if one is within that margin. Signs are counted likewise. A percentage is null where the mean size is within the margin. Agreement between methods doesn't show that they're right.", "quantities": [{"quantity": "the reaction's enthalpy at 298 K, in kJ/mol", "methods_and_checks": ["Single points, in Gaussian bases, on PBE0-D3(BJ) structures, with shared vibrational and spin–orbit terms. CCSD(T) is in a triple-zeta basis, with MP2's correction to quadruple zeta. A member may never have been made. The check that follows covers only the members that are marked as within it. On 36 measured main-group bond enthalpies (nearly all to H, halogens or alkyls, and none of them to Ga or In), ωB97M-V is off by a mean of 10 kJ/mol (3.1%), and passes the marks that were set beforehand."], "members": [{"member": "SnMe(OH)3", "note": "It's within the check.", "ωB97M-V": 289.5, "PBE0-D3(BJ)": 278.5, "r²SCAN-D4": 256.6, "ωB97M(2)": 294.6, "CCSD(T)": 294.0}, {"member": "SnMe2(OH)2", "note": "It's within the check.", "ωB97M-V": 285.8, "PBE0-D3(BJ)": 275.1, "r²SCAN-D4": 253.7, "ωB97M(2)": 290.8, "CCSD(T)": 288.9}, {"member": "SnMe3(OH)", "note": "It's within the check.", "ωB97M-V": 288.6, "PBE0-D3(BJ)": 278.5, "r²SCAN-D4": 258.2, "ωB97M(2)": 293.3, "CCSD(T)": 290.1}, {"member": "SnMe4", "note": "It's within the check.", "ωB97M-V": 294.4, "PBE0-D3(BJ)": 284.9, "r²SCAN-D4": 266.1, "ωB97M(2)": 298.9, "CCSD(T)": 294.6}], "agreement": {"margin": 4.0, "all methods": {"on_each_member's_sign": {"agree": 4, "disagree": 0}, "on_each_pair's_order": {"agree": 2, "disagree": 0, "too_close_to_tell": 4}}, "PBE0-D3(BJ) against ωB97M-V": {"on_each_member's_sign": {"agree": 4, "disagree": 0}, "on_each_pair's_order": {"agree": 3, "disagree": 0, "too_close_to_tell": 3}, "mean_difference": -10.3, "mean_absolute_difference_as_percent_of_the_mean_size": 3.6, "mean_absolute_difference_in_changes_between_members_as_percent_of_their_mean_size": 19.1}, "r²SCAN-D4 against ωB97M-V": {"on_each_member's_sign": {"agree": 4, "disagree": 0}, "on_each_pair's_order": {"agree": 3, "disagree": 0, "too_close_to_tell": 3}, "mean_difference": -30.9, "mean_absolute_difference_as_percent_of_the_mean_size": 10.7, "mean_absolute_difference_in_changes_between_members_as_percent_of_their_mean_size": 58.1}, "ωB97M(2) against ωB97M-V": {"on_each_member's_sign": {"agree": 4, "disagree": 0}, "on_each_pair's_order": {"agree": 3, "disagree": 0, "too_close_to_tell": 3}, "mean_difference": 4.83, "mean_absolute_difference_as_percent_of_the_mean_size": 1.7, "mean_absolute_difference_in_changes_between_members_as_percent_of_their_mean_size": 7.9}, "CCSD(T) against ωB97M-V": {"on_each_member's_sign": {"agree": 4, "disagree": 0}, "on_each_pair's_order": {"agree": 2, "disagree": 0, "too_close_to_tell": 4}, "mean_difference": 2.33, "mean_absolute_difference_as_percent_of_the_mean_size": 0.8, "mean_absolute_difference_in_changes_between_members_as_percent_of_their_mean_size": 54.3}}}, {"quantity": "the length of the bond that breaks, in Å", "methods_and_checks": ["Relaxed in PBE0-D3(BJ), in the DFT code. On 33 measured gas-phase bond lengths, PBE0-D3(BJ) is off by a mean of 0.009 Å (0.5%), and passes the marks that were set beforehand."], "members": [{"member": "SnMe(OH)3", "PBE0-D3(BJ)": 2.11}, {"member": "SnMe2(OH)2", "PBE0-D3(BJ)": 2.125}, {"member": "SnMe3(OH)", "PBE0-D3(BJ)": 2.142}, {"member": "SnMe4", "PBE0-D3(BJ)": 2.149}]}]}